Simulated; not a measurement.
{"formula": "NaRuO2", "space_group": "C2/m", "property": "Bader charges", "method": {"name": "r²SCAN, with Bader's analysis of the density", "program": "our DFT code", "known_error": "In our tests on over 100 crystals, our DFT code's and VASP's mean charges of an element differed by 0.01 e in the median, and by about 0.3 e at most, in perchlorates, where our DFT code's match a calculation with all the electrons."}, "notes": ["A Bader charge is not an oxidation state: in a salt it's usually smaller, and in an alloy it also counts how the atoms share the space.", "Our own script averages the atoms' charges, and gives any maximum of the density on a bond between two like atoms of a non-metal or metalloid to those atoms.", "Electrons between the atoms, as in an electride, count as an atom's unless the density has a maximum there.", "The remaining notes are on the crystal's structure and ground state.", "Without a U, r²SCAN can turn an insulating oxide or halide with moments into a metal.", "r²SCAN can give a metal moments that are too large, or that the real one lacks, and can choose the wrong order."], "caution": "The crystal's structure or ground state is in some doubt; see the notes after the results.", "values": {"mean_charges_e": {"Na": 0.87, "Ru": 1.43, "O": -1.15}, "mean_basin_volumes_Å3": {"Na": 7.4, "Ru": 12.3, "O": 11.7}}, "structure": {"cell": {"a": 5.548, "b": 2.983, "c": 5.48, "beta": 108.26}, "sites": [["Na", "2a", 0, 0, 0], ["Ru", "2d", 0, 0.5, 0.5], ["O", "4i", 0.2377, 0, 0.7048]], "relaxed_in": "r²SCAN", "starting_structure": "a measured one from the Crystallography Open Database"}, "ground_state": {"method": "r²SCAN", "program": "our DFT code", "energy_above_hull_meV_per_atom": 62, "magnetic_order": "ferromagnetic", "kind_of_order_is_decided_in_this_method": false}, "notes_on_the_results": {"notes": ["The remaining notes are on the crystal's structure and ground state.", "The crystal's relaxation began in space group R-3m with 4 atoms in the primitive cell, and didn't keep that symmetry.", "The magnetic order is undecided, since an order that lay near or below parallel spins in rougher runs has no final run on this structure.", "The ground state leaves out spin–orbit coupling, which is strong on Ru, and can change or remove the moments, and with them the order and any gap."]}, "run_times": {"this_property": ["Our DFT code, r²SCAN single point with Bader charges (16 atoms, 1,568 k-points, spin-polarised): 2.1 min on 16 vCPUs (AMD EPYC)."]}}